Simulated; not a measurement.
{"formula": "NaNi2CoF8", "space_group": "Cmmm", "property": "refractive index and optical absorption", "method": {"name": "r²SCAN+U by independent particles, moved to HSE06's gap, without excitons, local fields, phonons or spin–orbit coupling", "program": "dft", "known_error": "We have no test on magnets, and in our tests on 54 other crystals with direct gaps over 1.2 eV, it missed the refractive index measured below the gap by 3% on average."}, "notes": ["In a magnet one shift for all transitions is crude, and those within an ion's own shell, which colour many such crystals, are missing.", "The onsets share the error of HSE06's gap. In our tests on 44 magnetic insulators of 3d metals, HSE06 missed the measured gap, mostly an edge of absorption, by 0.7 eV on average, and was usually too wide.", "The remaining notes are on the crystal's structure and ground state.", "In our tests on five chlorides and bromides, the gap in r²SCAN with a U was up to 1.5 eV too narrow. We have tested no fluoride, whose gap may be several eV too narrow.", "r²SCAN+U can choose the wrong magnetic order, or give one to a crystal that really has none."], "values": {"refractive_index_at_long_wavelengths": 1.6, "electronic_permittivity": 2.56, "refractive_index_at_589_nm": 1.65, "refractive_index_at_589_nm_by_polarisation": {"along a": 1.68, "along b": 1.6, "along c": 1.66}, "birefringence_at_long_wavelengths": 0.073, "birefringence_at_589_nm": 0.08, "abbe_number": null, "onset_of_direct_absorption_at_1_per_μm_eV": 2.92, "onset_above_band_gap_eV": 0.25, "onset_of_direct_absorption_at_10_per_μm_eV": 4.21, "direct_absorption_at_589_nm_per_μm": 0, "efficiency_of_an_ideal_solar_cell_0.5_μm_thick_by_direct_absorption_percent": 5.4}, "structure": {"cell": {"a": 6.668, "b": 6.731, "c": 6.22}, "sites": [["Na", "2a", 0, 0, 0], ["Ni", "4l", 0, 0.5, 0.2501], ["Co", "2d", 0, 0, 0.5], ["F", "4i", 0, 0.3181, 0], ["F", "4j", 0, 0.2972, 0.5], ["F", "8o", 0.2012, 0, 0.285]], "relaxed_in": "r²SCAN+U (U = 2.4 eV on Ni and 2.3 eV on Co)", "starting_structure": "a calculated one from the Alexandria database"}, "ground_state": {"method": "r²SCAN+U", "program": "dft", "energy_above_hull_meV_per_atom": 33, "magnetic_order": "antiferromagnetic"}, "notes_on_the_results": {"notes": ["Every transition is moved up by 1.14 eV, which makes the least direct gap 2.68 eV, as in HSE06. That is also its band gap, to within 0.02 eV.", "The transition across r²SCAN+U's least direct gap is forbidden or nearly so: its Kane energy 2|p|²/m is under 0.01 eV. No transition at that point up to 3.0 eV higher has a mean Kane energy of 1 eV.", "The polarisations' onsets lie close together: their spread, from where one reaches 1 per μm to where all do, is 0.04 eV.", "Up to 10 eV, the mean ε₂, smoothed by 0.1 eV, has peaks of 0.49 at 3.2 eV, 1.1 at 4.3 eV, 1.9 at 4.8 eV and 1.5 at 8.2 eV.", "The mean index rises by 0.0508 from 656 to 486 nm, for an Abbe number of 12.8, which doesn't count, since the crystal absorbs at or near those wavelengths.", "Sunlight (AM1.5G) offers 4.3 mA/cm² above the band gap of 2.67 eV, of which a film 500 nm thick on a mirror, with no reflection at its front, absorbs 2.5. With only the radiative loss of a perfect absorber with that gap, a film's efficiency would be 5.4%."]}, "run_times": {"this_property": ["HSE06 single point with band energies (24 atoms, 30 k-points, bands at 4 k-points, spin-polarised): 59 s on 16 vCPUs (Intel Xeon).", "r²SCAN+U single point with independent-particle optics (24 atoms, 128 k-points, 212 bands, k·p interpolation between the k-points, spin-polarised): 2.0 min on 16 vCPUs (Intel Xeon).", "r²SCAN+U single point with independent-particle optics (24 atoms, 128 k-points, 1 k-point for the optics, 63 empty bands, spin-polarised): 43 s on 16 vCPUs (Intel Xeon).", "Together these used 60 vCPU-minutes."]}}